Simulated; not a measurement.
{"material": "amorphous Hf₅₃Zr₂₆Al₁₃Ba₈ oxynitride with 28% N", "nominal_atomic_percent": {"Al": 4.95, "Ba": 3.05, "Hf": 20.17, "N": 17.34, "O": 44.59, "Zr": 9.9}, "how_its_cells_were_made": "The learned potential PET-MAD-S 1.6 cooled 6 melts of about 99 atoms (starting temperature 4400 to 4500 K) at 97 to 99 K/ps, with its pressure corrected to DFT's, to 45% of their starting temperature, and then to 300 K in a few ps. VASP, in r²SCAN+rVV10 without spin, then relaxed each glass's atoms and volume at 0 K. Springs kept the hot anions from pairing. So fast a quench leaves more disorder than a real glass has, and the composition may really crystallise or unmix.", "cell": "Number 2 of 6. One cell's values scatter about the glass's.", "atoms_in_the_cell": {"Al": 5, "Ba": 3, "Hf": 20, "N": 17, "O": 43, "Zr": 9}, "structure": {"method": "A learned potential's quench, last relaxed in r²SCAN+rVV10 by our DFT code.", "cubic_cell_side_angstrom": 10.988, "positions_angstrom": {"Al": [[9.38, 3.5, 10.88], [4.15, 4.92, 8.32], [8.14, 2.51, 2.98], [5.45, 5.27, 3.01], [5.55, 2.19, 8.67]], "Ba": [[9.22, 1.85, 7.68], [2.07, 3.75, 10.91], [0.6, 1.95, 3.65]], "Hf": [[6.05, 4.5, 10.55], [8.23, 7.63, 3.18], [8.84, 0.56, 1.2], [0.96, 10.52, 6.87], [6.29, 0.24, 3.87], [0.42, 7.41, 4.77], [5.48, 10.73, 7.05], [3.03, 0.14, 1.31], [1.26, 8.02, 9.97], [0.05, 5.86, 1.92], [0.36, 9.39, 1.81], [5.51, 6.62, 5.59], [2.95, 7.42, 1.75], [8.92, 10.26, 4.68], [2.89, 7.88, 7.07], [7.52, 5.05, 8.05], [5.25, 7.69, 9.8], [5.71, 9.4, 1.48], [0.32, 0.63, 10.08], [1.08, 5.21, 7.15]], "N": [[1.47, 8.88, 5.67], [1.15, 4.47, 2.81], [8.53, 2.52, 1.2], [6.92, 8.65, 10.82], [6.76, 0.87, 8.24], [6.98, 9.32, 3.14], [2.56, 4.07, 7.98], [8.5, 0.73, 3.35], [4.12, 1.22, 7.95], [4.93, 0.21, 2.35], [1.96, 6.17, 5.6], [1.14, 7.58, 2.87], [1.02, 9.86, 8.91], [7.23, 6.65, 6.69], [2.28, 0.9, 10.5], [10.91, 0.27, 1.1], [5.74, 4.01, 8.28]], "O": [[4.4, 6.45, 7.41], [3.3, 9.89, 7.18], [1.34, 6.9, 8.26], [5.67, 9.29, 8.45], [8.58, 8.92, 8.72], [10.31, 4.89, 0.37], [3.87, 8.91, 2.8], [10.6, 2.55, 9.96], [1.02, 1.36, 7.85], [4.28, 8.19, 5.46], [10.17, 10.93, 6.05], [1.83, 10.57, 2.95], [6.78, 6.29, 9.76], [2.09, 9.1, 0.62], [5.87, 4.3, 1.58], [7.21, 10.58, 5.72], [10.51, 8.27, 0.11], [8.57, 6.88, 1.41], [6.39, 2.3, 3.32], [4.33, 5.5, 10.02], [4.39, 10.27, 10.91], [3.28, 8.26, 9.22], [9.74, 9.2, 2.98], [6.86, 0.2, 0.61], [1.66, 6.46, 0.41], [9.14, 6.33, 8.72], [9.83, 6.21, 3.71], [9.11, 0.24, 10.06], [2.67, 3.1, 5.06], [3.8, 5.78, 2.58], [10.36, 6.36, 6.38], [4.71, 0.04, 5.14], [4.73, 7.65, 0.72], [9.17, 8.27, 5.19], [5.43, 2.55, 10.46], [0.02, 3.76, 6.15], [8.27, 3.94, 6.62], [2.05, 0.57, 5.53], [8.01, 3.97, 9.82], [4.85, 4.95, 4.7], [9.23, 3.46, 3.87], [3.47, 2.18, 1.6], [6.61, 6.44, 3.69]], "Zr": [[5.46, 2.01, 1.46], [8.88, 7.68, 7.18], [3.22, 10.58, 9.25], [2.65, 4.82, 4.13], [8.57, 7.48, 10.45], [7.31, 10.4, 9.63], [2.61, 2.23, 6.92], [3.09, 9.9, 4.54], [9.51, 4.72, 5.28]]}}, "density": {"method": "The volume that VASP's r²SCAN+rVV10 gave after the learned potential's quench.", "known_error": "It was 4% from the measured density (root mean square) in 45 oxide glasses and dense films.", "g_per_cm3": 7.34}, "thermal_conductivity": {"method": "Calculated by the harmonic theory of Allen and Feldman, in r²SCAN+rVV10 without spin, by our plane-wave PAW DFT code. That relaxed the cell's atoms again at its volume, to 0.003 eV/Å, and found its force constants by perturbation theory, at 500 eV and Γ. They were interpolated to 4×4×4 wavevectors, with the long-ranged forces of the Born charges. A mode's diffusivity sums its couplings to the others by the heat flux, and we gave that sum's delta function a Gaussian's standard deviation of 1.2 meV, which is four spacings of the lower half of the modes. The modes have Bose–Einstein statistics, and the structure is frozen at every temperature. Anharmonicity, the long free paths of sound waves, any electrons' heat and a film's interfaces are left out.", "known_error": "It usually reads low, and it failed its check on films. For about 55 bulk oxide glasses at room temperature, it gave a median 0.8 of the measured value, and 0.65 to 1.1 for eight in ten. About a quarter of those were measured as diffusivities, which we multiplied by our own heat capacities. For 19 oxide and nitride films the median was 0.8 too, but that range was 0.5 to 1.6, and it predicted the changes between one laboratory's films no better than assuming none. In–Zn and In–Ga–Zn oxides read 0.45 to 0.75, and no oxide of Hf or Zr could be checked. Other temperatures are nearly unchecked, and the cold values can be much lower still, as Si₃N₄'s was at 100 K.", "at_300_k_w_per_m_k": 0.725, "along_x_y_and_z_at_300_k_w_per_m_k": [0.725, 0.688, 0.761], "by_temperature_w_per_m_k": {"100 K": 0.364, "150 K": 0.495, "200 K": 0.595, "250 K": 0.67, "300 K": 0.725, "400 K": 0.794, "500 K": 0.833, "600 K": 0.857}}, "dielectric_response": {"method": "Perturbation theory in r²SCAN+rVV10 by our DFT code, on a shifted 2×2×2 mesh, with the ions' part from the harmonic modes at Γ. One soft mode can dominate that part in a cell.", "known_error": "These weren't themselves checked against measurements. In 356 oxide cells both constants were a median 2% above those of a method in VASP, whose static constant erred by about 25% against measured oxides. That one was 1.6 to 1.8 times too high for five of nine films with much La or Zr, and only 0.4 to 0.6 of the four highest measured constants, those of Nb₂O₅, SrTa₂O₆, LaLuO₃ and a bismuth borate.", "electronic_dielectric_constant": 4.73, "static_dielectric_constant": 18.4, "mean_born_charges_e": {"Al": 2.84, "Ba": 2.88, "Hf": 4.68, "N": -3.01, "O": -2.52, "Zr": 4.78}}, "run_times": ["r²SCAN+rVV10 relaxation, perturbation theory with a field and Allen–Feldman sums in our DFT code (97 atoms): 677 s on 16 vCPUs (AMD EPYC)."]}